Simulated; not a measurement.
{"formula": "Sr3(BO3)As", "space_group": "P6_3/mmc", "property": "surface energy and band edges", "of": {"face": "(0 0 0 1)", "terminations": ["half a plane of Sr, with As at 1.35 Å beneath it as cut", "half a plane of Sr, with SrBO3 at 1.90 Å beneath it as cut"]}, "method": {"name": "r²SCAN on a slab", "program": "dft"}, "notes": ["The cut leaves half of one plane on each side, and a face that ends in a whole plane can have very different values.", "The cut breaks 10.3 Sr–As (3.25 to 3.33 Å) and 6.2 Sr–O (2.53 Å) bonds per nm², for the two new faces together.", "The slab's two sides differ, so its energy and stress are their means, and any pair of numbers is in the order of the terminations.", "The slab is bare and stoichiometric. A learned potential (PET-OMat) chose its cut.", "The remaining notes are on the crystal's structure and ground state.", "The gap in r²SCAN is typically 20 to 30% too narrow, by our tests."], "caution": "Some of these results are doubtful; see the notes after them.", "structure": {"cell": {"a": 5.282, "c": 12.999}, "sites": [["Sr", "2b", 0, 0, 0.25], ["Sr", "4f", "1/3", "2/3", 0.6037], ["B", "2c", "1/3", "2/3", 0.25], ["As", "2a", 0, 0, 0], ["O", "6h", 0.4841, 0.9682, 0.25]], "relaxed_in": "r²SCAN", "starting_structure": "a calculated one, made by putting other elements into a structure from the Materials Project or the Crystallography Open Database and relaxing it with the learned potential PET-OMat", "slab": {"atoms": 64, "thickness_A": 26.0, "surface_cell": {"a": 5.28, "b": 9.15, "gamma": 90.0}}}, "values": {"mean_surface_energy_J_per_m2": null, "ionisation_energy_eV": null, "electron_affinity_eV": null}, "ground_state": {"method": "r²SCAN", "program": "dft", "energy_above_hull_meV_per_atom": 0, "magnetic_order": "none"}, "notes_on_the_results": {"notes": ["As cut, the slab has an electric field inside, from a polar cut or from charge that passes between its sides, and it wasn't relaxed. Another termination of this face needn't have one. Such a field tilts a slab's levels, and makes its energy depend on its thickness. So its figures are unreliable, and none is given as a value."], "on_the_method": {"known_error": "None applies, since it gives no value."}}, "run_times": {"this_property": ["The learned potential PET-OMat, first guess at the structure, which DFT may not use (16 atoms): 12 s on 4 vCPUs (AMD EPYC).", "The learned potential PET-OMat, screening and relaxations of candidate slabs, 4 runs (at most 128 atoms): from 73 s (1 face) to 10 min (13 faces) on 16 vCPUs, summing to 23 min.", "r²SCAN single point, 12 runs: from 9 s (16 atoms, 32 k-points) to 12 min (96 atoms, 8 k-points, cell with vacuum) on 4 vCPUs, summing to 31 min.", "r²SCAN single point, 2 runs (cell with vacuum): 8 s (64 atoms, 66 k-points) and 13 s (96 atoms, 33 k-points) on one H100 GPU.", "r²SCAN single point, 14 runs: from 11 s (16 atoms, 605 k-points) to 4.4 min (80 atoms, 44 k-points, cell with vacuum) on 16 vCPUs (AMD EPYC), summing to 20 min.", "r²SCAN relaxation in a fixed cell, 6 runs (cell with vacuum): from 29 s (32 atoms, 8 k-points, 6 steps) to 6.8 min (192 atoms, 6 k-points, 7 steps) on 16 vCPUs (AMD EPYC), summing to 16 min.", "r²SCAN single point with band energies, 3 runs (cell with vacuum): from 2.2 min (64 atoms, 24 k-points, bands at 18 k-points) to 8.2 min (192 atoms, 6 k-points, bands at 10 k-points) on 16 vCPUs (AMD EPYC), summing to 17 min.", "r²SCAN single point with band energies, 2 runs (16 atoms, bands at 1 k-point): 7 s (32 k-points) and 12 s (50 k-points) on 4 vCPUs.", "HSE06 single point with band energies (16 atoms, 50 k-points, bands at 2 k-points): 24 s on 16 vCPUs (AMD EPYC).", "HSE06 single point, 3 runs (cell with vacuum): from 88 s (32 atoms, 8 k-points) to 7.3 min (96 atoms, 4 k-points) on 16 vCPUs (AMD EPYC), summing to 15 min.", "Together these used 26 vCPU-hours and 21 s of an H100.", "These runs were for 7 cuts of its faces together."]}}